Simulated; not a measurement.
{"formula": "CaLa2Pd4Ge3", "space_group": "P-4m2", "property": "electric field gradients and quadrupole couplings", "method": {"name": "r²SCAN", "program": "our DFT code", "known_error": "In our tests on 74 crystals, 83 quadrupole couplings of various elements lay typically 10% from the measured ones, and within 25% four times in five, though small ones can be far off."}, "notes": ["The gradients are for atoms at rest. Vzz is the tensor's principal value of largest size. A coupling is the size of eQVzz/h, for the isotope's tabulated quadrupole moment Q (Stone, IAEA, INDC(NDS)-0833, 2021). A site's number counts its element's sites in the structure's order."], "caution": "Some of these results are doubtful; see the notes after them.", "structure": {"cell": {"a": 4.349, "c": 10.991}, "sites": [["Ca", "1a", 0, 0, 0], ["La", "2g", 0, 0.5, 0.2734], ["Pd", "1c", 0.5, 0.5, 0.5], ["Pd", "1d", 0, 0, 0.5], ["Pd", "2g", 0, 0.5, 0.846], ["Ge", "1b", 0.5, 0.5, 0], ["Ge", "2g", 0, 0.5, 0.6212]], "relaxed_in": "r²SCAN", "starting_structure": "a calculated one from the Alexandria database"}, "values": {"sites": {"Ca": {"Vzz_1e21_V_per_m2": 4.23, "asymmetry": 0.0, "isotope": "43Ca", "quadrupole_coupling_size_MHz": 4.18, "highest_NQR_line_MHz": 0.895}, "La": {"Vzz_1e21_V_per_m2": 6.22, "asymmetry": 0.72, "Vzz_axis": "along c", "isotope": "139La", "quadrupole_coupling_size_MHz": 31.0, "highest_NQR_line_MHz": 6.27}, "Pd1": {"Vzz_1e21_V_per_m2": 1.24, "asymmetry": 0.0, "isotope": "105Pd", "quadrupole_coupling_size_MHz": 19.8, "highest_NQR_line_MHz": 5.93}, "Pd2": {"Vzz_1e21_V_per_m2": 1.38, "asymmetry": 0.0, "isotope": "105Pd", "quadrupole_coupling_size_MHz": 22.1, "highest_NQR_line_MHz": 6.63}, "Pd3": {"Vzz_1e21_V_per_m2": 18.5, "asymmetry": 0.2, "isotope": "105Pd", "quadrupole_coupling_size_MHz": 296, "highest_NQR_line_MHz": 88.0}, "Ge1": {"Vzz_1e21_V_per_m2": 4.73, "asymmetry": 0.0, "isotope": "73Ge", "quadrupole_coupling_size_MHz": 22.4, "highest_NQR_line_MHz": 3.74}, "Ge2": {"Vzz_1e21_V_per_m2": 1.05, "asymmetry": 0.48, "isotope": "73Ge", "quadrupole_coupling_size_MHz": 4.95, "highest_NQR_line_MHz": 0.81}}}, "ground_state": {"method": "r²SCAN", "program": "our DFT code", "energy_above_hull_meV_per_atom": 80, "magnetic_order": "none"}, "notes_on_the_results": {"notes": ["The gradient at Pd1, Pd2 and Pd3 is what is left of large parts that cancel. In our repeats of gradients over 0.3 × 10²¹ V/m² that passed our other checks, our DFT code's and VASP's sizes differed by over a quarter at 3 of 36 sites of Pd and 12 of 55 of Pt.", "At Ca, Pd1, Pd2, Pd3, Ge1 and Ge2, a coarser mesh of k-points may change the gradient by up to a quarter, or by 0.04 × 10²¹ V/m² where it is small."]}, "run_times": {"this_property": ["Our DFT code, r²SCAN single point with electric field gradients, 2 runs (10 atoms): 20 s (968 k-points) and 33 s (1,960 k-points) on 16 vCPUs (AMD EPYC)."]}}